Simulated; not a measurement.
{"formula": "Cs2UNp2Te6", "space_group": "C2/m", "property": "magnetic ground state among collinear orders", "method": {"name": "r²SCAN+rVV10", "program": "dft", "known_error": "On compounds of Ce, Yb and the actinides in our tests, it told rightly whether a magnet has a net moment or is an antiferromagnet in 29 of 41, and gave moments to 30 of 43 that have no magnetic order."}, "notes": ["The moments are spins alone, and a site's is that within a sphere whose radius is about 0.4 of its atom's shortest bond.", "A label such as Te1 counts that element's sites, in the structure's order.", "The values with spin–orbit coupling rest on a further run, with no atom moved and the spins started along c. All the others leave it out. A small change in an actinide's spin doesn't show that the coupling matters little.", "The polarisation is averaged over about 0.1 eV.", "A partly filled 5f shell has several states in r²SCAN, and a calculation can end in one that is up to 0.1 eV per atom above the lowest, with another gap and another ranking of the magnetic orders. In our tests, r²SCAN's volumes for metals with moments on uranium, plutonium or americium ran from 6% too small to 15% too large.", "The moments on uranium and neptunium are the spins alone, without the orbital moment, which opposes the spin and is usually as large or larger. The real moments on uranium and neptunium, and their order, may be quite different, and in many such metals they vanish.", "r²SCAN+rVV10 can give a metal moments that are too large, or that the real one lacks, and can choose the wrong order."], "caution": "Some of these results are doubtful; see the notes after them.", "structure": {"cell": {"a": 7.855, "b": 13.46, "c": 9.389, "beta": 106.19}, "sites": [["Cs", "4g", 0, 0.1696, 0], ["U", "2c", 0, 0, 0.5], ["Np", "4h", 0, 0.3337, 0.5], ["Te", "4i", 0.2651, 0, 0.3066], ["Te", "8j", 0.2292, 0.1622, 0.6922]], "relaxed_in": "r²SCAN+rVV10", "starting_structure": "a calculated one from the Alexandria database"}, "values": {"magnetic_order": "ferromagnetic", "kind_of_order_is_decided_in_this_method": false, "net_moment_μB_per_formula_unit": 10.0, "magnetisation_T": 0.24, "site_moments_μB": {"U": 2.3, "Np": 3.78, "Te1": -0.07, "Te2": -0.08}, "spin_polarisation_at_fermi_level_percent": 100, "whole_band_gap_of_the_insulating_spin_eV": 2.29, "with_spin_orbit": {"sizes_of_spin_moments_μB": {"U": 2.17, "Np": 3.63}, "net_spin_moment_μB_per_formula_unit": 9.67}, "without_it_on_the_same_k_points": {"sizes_of_spin_moments_μB": {"U": 2.32, "Np": 3.77}, "net_spin_moment_μB_per_formula_unit": 10.0}, "list_of_orders_from_another_structure_or_filling": [{"order": "spins opposed in all of the Np–Np pairs at 4.47 Å, 1/3 of the Np–U pairs at 4.50 Å and half at 9.40 Å", "energy_meV_per_magnetic_atom": -102}, {"order": "spins opposed in all of the Np–Np pairs at 4.47 Å, 2/3 of the Np–U pairs at 4.50 Å and half at 9.40 Å", "energy_meV_per_magnetic_atom": -85}, {"order": "spins opposed in none of the Np–Np pairs at 4.47 Å, 2/3 of the Np–U pairs at 4.50 Å and none at 9.40 Å", "energy_meV_per_magnetic_atom": -83}, {"order": "Np opposed to U (spins opposed in none of the Np–Np pairs at 4.47 Å, all of the Np–U pairs at 4.50 Å and all at 9.40 Å)", "energy_meV_per_magnetic_atom": -47}, {"order": "parallel spins", "energy_meV_per_magnetic_atom": 0}]}, "ground_state": {"method": "r²SCAN+rVV10", "program": "dft", "energy_above_hull_meV_per_atom": null}, "notes_on_the_results": {"notes": ["By their coarse meshes of k-points, the list's energies can be several meV off.", "The magnetic order is undecided, since an order that lay near or below parallel spins in rougher runs has no final run on this structure. The values are for the lowest that has one.", "This is the lowest state found from 12 collinear starts. The list's distances and energies, per U or Np atom, are from rougher runs with fewer k-points, on the structure to which parallel spins first relaxed. With the two compared states relaxed and with the full k-points, the best other state lies 15.2 meV per U or Np atom higher. The gap depends on the magnetic order: on the k-points of the final runs in r²SCAN+rVV10, an order with opposed spins at +15.2 meV per U or Np atom has a gap of about 0.4 eV, where the given order has none. The list leaves out further states, from −81 up.", "Parallel spins gain 123 meV per U or Np atom in another structure, to which an opposed order led. Much of that gain may come from another filling of the f orbitals, and not from the atoms' moves.", "Another order, which lay 46 meV per U or Np atom below parallel spins in the rougher runs, has no final run on this state's structure. So their lead may be smaller.", "The list is from before parallel spins gained 123 meV per U or Np atom, so its differences hold much of that gain, and aren't couplings of the spins.", "It is a half-metal, with its gap in the minority spin. DFT can miss strong correlation in the 5f bands of uranium and neptunium, so the real states at the Fermi level may be quite different.", "The ground state's bands, in r²SCAN+rVV10, touch or overlap only slightly, and that functional can close a real gap."]}}